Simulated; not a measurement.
{"formula": "Bi2TiO5", "space_group": "C2/c", "property": "effective masses", "method": {"name": "r²SCAN without spin–orbit coupling or phonons, as the bare bands' conductivity masses, averaged over each edge's carriers at 300 K", "program": "The DFT code and BoltzTraP2 26.3.1"}, "notes": ["A carrier's mass is the harmonic mean over directions.", "The distance to the next band is the least at one k-point, among the states within 0.1 eV of the edge.", "Spin–orbit coupling on its heavy atoms can change the masses markedly.", "Coordinates of k are in the reciprocal axes of the conventional cell.", "The remaining notes are on the crystal's structure and ground state.", "With spin–orbit coupling a gap in r²SCAN is usually too narrow, so it needn't be nearer the real one than the gap without."], "caution": "Some of these results are doubtful; see the notes after them.", "structure": {"cell": {"a": 15.496, "b": 7.075, "c": 11.211, "beta": 122.57}, "sites": [["Bi", "8f", 0.0436, 0.2432, 0.4905], ["Bi", "8f", 0.1399, 0.1186, 0.845], ["Ti", "8f", 0.1855, 0.4034, 0.3132], ["O", "8f", 0.0255, 0.0943, 0.9123], ["O", "8f", 0.0891, 0.5156, 0.1498], ["O", "8f", 0.1258, 0.188, 0.3228], ["O", "8f", 0.1924, 0.1357, 0.6713], ["O", "8f", 0.2101, 0.4428, 0.9583]], "relaxed_in": "r²SCAN", "starting_structure": "a calculated one from the Alexandria database"}, "values": {"electron_mass_mₑ": 1.1, "electron_masses_by_direction_mₑ": {"at 6° from [10−1]": 0.8, "at 15° from [101]": 1.2, "along b": 1.5}, "electron_density_of_states_mass_mₑ": 2.6, "effective_density_of_conduction_states_at_300_K_per_cm3": 1.1e+20, "conduction_bottom_at": "near k = (0.33, 0.33, 0.33)", "distance_to_the_next_conduction_band_eV": 0.0, "hole_mass_mₑ": 5.4, "hole_masses_by_direction_mₑ": {"along b": 3.7, "at 10° from the normal to the bc plane": 3.8, "at 10° from c": 49}, "hole_density_of_states_mass_mₑ": 7.5, "effective_density_of_valence_states_at_300_K_per_cm3": 5.2e+20, "valence_top_at": "zone-boundary point k = (0.5, 0.5, −0.5)", "distance_to_the_next_valence_band_eV": 0.0}, "ground_state": {"method": "r²SCAN", "program": "dft", "energy_above_hull_meV_per_atom": 62, "magnetic_order": "none"}, "notes_on_the_results": {"notes": ["The remaining notes are on the crystal's structure and ground state.", "Another structure of this formula, one from the Materials Project in space group Cmc2_1, lies 49 meV per atom below the crystal.", "The ground state's band edges weren't searched for again with spin–orbit coupling, so its gap with that may be too wide.", "Without spin–orbit coupling, a wide gap in r²SCAN of an oxide of Bi is typically within about 10% of the measured edge of absorption."], "on_the_method": {"known_error": "We have no test on bands as narrow as its holes', whose masses depend strongly on the functional, and whose real carriers often hop as small polarons."}}, "run_times": {"this_property": ["r²SCAN single point with band energies, 6 runs (32 atoms, 24 k-points): from 15 s (bands at 36 k-points) to 79 s (bands at 320 k-points) on 16 vCPUs (AMD EPYC), summing to 5.3 min.", "r²SCAN single point with band energies (32 atoms, 24 k-points, bands at 1 k-point): 21 s on 4 vCPUs (AMD EPYC).", "BoltzTraP2, band interpolation and Boltzmann transport (32 atoms, 9 bands, 716 irreducible k-points): 26 s on 4 vCPUs (AMD EPYC).", "Together these used 88 vCPU-minutes."]}}